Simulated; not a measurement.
{"formula": "Fr2PbBr2Cl2", "space_group": "I4/mmm", "property": "refractive index and optical absorption", "method": {"name": "r²SCAN+rVV10 by independent particles, moved to HSE06's gap, without excitons, local fields, phonons or spin–orbit coupling", "program": "dft", "known_error": "In our tests on 54 crystals with direct gaps over 1.2 eV, it missed the refractive index measured below the gap by 3% on average, while Abbe numbers were about a quarter too high, and absorption near the edge was often only half the measured."}, "notes": ["If p, d or f levels of Pb form a band edge, spin–orbit coupling mixes them, which can shrink the spread between polarisations.", "The onsets share the error of HSE06's gap. In our tests on ten halides of Tl or Pb, HSE06 without spin–orbit coupling missed the measured gap by 0.3 eV on average, either way.", "If this is a halide perovskite, its gap with the coupling is far too narrow: in our tests by 0.5 eV with germanium, and in static cubic cells by 1.1 to 2.1 with tin and 1.5 with lead.", "Coordinates of k are in the reciprocal axes of the conventional cell.", "The remaining notes are on the crystal's structure and ground state.", "Nearly all the compounds of Fr from which the hull is built are copies of like elements' compounds, so a missing competing phase is likelier than usual.", "Without spin–orbit coupling, the gap in r²SCAN+rVV10 of a halide of Tl or Pb is typically about 10% too narrow.", "With spin–orbit coupling a gap in r²SCAN+rVV10 is usually too narrow, so it needn't be nearer the real one than the gap without."], "caution": "Some of these results are doubtful; see the notes after them.", "structure": {"cell": {"a": 5.619, "c": 18.225}, "sites": [["Fr", "4e", 0, 0, 0.3634], ["Pb", "2a", 0, 0, 0], ["Br", "4e", 0, 0, 0.1646], ["Cl", "4c", 0, 0.5, 0]], "relaxed_in": "r²SCAN+rVV10", "starting_structure": "a guess, made by putting other elements into another crystal's structure, with its cell estimated from like compounds, by learned potentials and a fit to DFT's volumes"}, "values": {"refractive_index_at_long_wavelengths": 1.85, "electronic_permittivity": 3.44, "refractive_index_at_589_nm": 1.92, "refractive_index_at_589_nm_by_polarisation": {"across c": 1.92, "along c": 1.93}, "birefringence_at_long_wavelengths": 0.023, "birefringence_at_589_nm": 0.012, "abbe_number": 15, "onset_of_direct_absorption_at_1_per_μm_eV": 3.25, "onset_above_band_gap_eV": 0.01, "onset_of_direct_absorption_at_10_per_μm_eV": 4.22, "direct_absorption_at_589_nm_per_μm": 0, "efficiency_of_an_ideal_solar_cell_0.5_μm_thick_by_direct_absorption_percent": 2.5}, "ground_state": {"method": "r²SCAN+rVV10", "program": "dft", "energy_above_hull_meV_per_atom": 1, "magnetic_order": "none"}, "notes_on_the_results": {"notes": ["Every transition is moved up by 0.39 eV, which makes the least direct gap 3.25 eV, as in HSE06. That is also its band gap.", "The transition across r²SCAN+rVV10's least direct gap, at the zone-boundary point k = (0.5, 0.5, 0), is allowed: its Kane energy 2|p|²/m is 3.18 eV, as a mean over polarisations (4.8 across c and 0.00 along c). Another strong transition lies only 0.12 eV higher, and isn't counted.", "Some polarisation reaches 1 per μm at 3.25 eV, and at 4.19 eV all of them do, a spread of 0.95 eV. By axis, it is first reached at 3.25 eV across c and 4.19 eV along c.", "Up to 10 eV, the mean ε₂, smoothed by 0.1 eV, has peaks of 1.6 at 4.6 eV, 4.6 at 5.5 eV, 2.5 at 7.6 eV and 3.1 at 9.0 eV.", "Spin–orbit coupling, which is left out, narrows the least direct gap by 0.92 eV, and may move the onsets by as much. The Abbe number would be lower, with the edge so near to blue light. A solar cell's efficiency could be far from this one."]}, "run_times": {"this_property": ["HSE06 single point with band energies (7 atoms, 32 k-points, bands at 1 k-point): 14 s on 16 vCPUs (Intel Xeon).", "r²SCAN+rVV10 single point with independent-particle optics, 2 runs (7 atoms, 75 k-points): 38 s (1 k-point for the optics, 19 empty bands) and 2.7 min (49 empty bands, k·p interpolation between the k-points) on 4 vCPUs (Intel Xeon).", "Together these used 17 vCPU-minutes."]}}